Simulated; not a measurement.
{"formula": "Zn2GaSbO6", "space_group": "R3", "property": "piezoelectric response", "method": {"name": "r²SCAN, from the Berry phases and stresses of strained cells, the Born charges and the vibrations at Γ, at 0 K", "program": "dft", "known_error": "In our tests of r²SCAN on three crystals like wurtzite, d₃₃ was 2 to 20% from the measured one, and a soft crystal's coefficients, or those whose electrons' and atoms' parts largely cancel, can be much further off."}, "notes": ["The coefficients are the independent ones of one domain, in Voigt's notation, with x along a and y in the plane of a and b. e is for a held strain, and d for a free crystal. Both change sign in the inverted crystal.", "The values leave out spin–orbit coupling.", "The remaining notes are on the crystal's structure and ground state.", "The gap of an oxide of Zn, Cd, In or tetravalent Sn in r²SCAN is often half the real one."], "values": {"largest_longitudinal_e_C_per_m2": 0.67, "largest_longitudinal_d_pC_per_N": 3.2, "largest_shear_d_pC_per_N": 4.0, "size_of_hydrostatic_d_pC_per_N": 1.0, "largest_longitudinal_g_mV_m_per_N": 15.5, "largest_thickness_coupling_k2_percent": 0.7, "largest_shear_thickness_coupling_k2_percent": 0.9, "largest_clamped_film_e31f_C_per_m2": 0.46, "largest_harvesting_figure_GPa": 1.2, "e_C_per_m2": {"e11": -0.11, "e14": 0.02, "e15": -0.17, "e22": 0.05, "e31": -0.17, "e33": 0.67}, "d_pC_per_N": {"d11": -0.5, "d14": 0.3, "d15": -2.0, "d22": 0.1, "d31": -1.1, "d33": 3.2}, "elastic_constants_GPa": {"C11": 358, "C12": 168, "C13": 127, "C33": 297, "C44": 76.9, "C14": 8.6, "C15": 10.4}}, "structure": {"cell": {"a": 5.153, "c": 13.606}, "sites": [["Zn", "3a", 0, 0, 0], ["Zn", "3a", 0, 0, 0.4988], ["Ga", "3a", 0, 0, 0.2207], ["Sb", "3a", 0, 0, 0.7173], ["O", "9b", 0.0441, 0.3502, 0.7903], ["O", "9b", 0.0438, 0.6926, 0.2902]], "relaxed_in": "r²SCAN", "starting_structure": "a calculated one from the Alexandria database"}, "ground_state": {"method": "r²SCAN", "program": "dft", "energy_above_hull_meV_per_atom": 42, "magnetic_order": "none"}, "notes_on_the_results": {"notes": ["The longitudinal e is largest in size along c, at +0.67 C/m². Of that, −0.05 comes from the electrons with the atoms held, and +0.72 from the atoms' shifts, to which the vibration at 143 cm⁻¹ (70% Zn and 16% O, by kinetic energy) gives +0.99.", "A plate's most nearly longitudinal thickness vibration has a coupling k² of up to 0.7%, with the plate's normal along c. Along it, the static permittivity with the cell held is 22.9, and the stiffness against stretching is 297 GPa. A shear thickness vibration's k² is up to 0.9%, with the normal along (x, y, z) = (0.56, 0.11, 0.82). Its motion is along (x, y, z) = (0.76, 0.17, −0.63), with an e of 0.40 C/m² in size and a stiffness at zero field of 101 GPa. The static permittivity along that normal is 19.6.", "In a film that its substrate holds in the plane, the transverse coefficient e₃₁,f, which is the charge on its faces for a stretch in the plane, is up to 0.46 C/m² in size, with the film's normal along c. With that normal, e₃₁,f is −0.46 C/m² for any stretch in the plane. Of the −0.46, +0.01 comes from the electrons with the atoms held, and −0.47 from the atoms' shifts, to which the vibration at 143 cm⁻¹ (70% Zn and 16% O, by kinetic energy) gives −0.88. The harvesting figure e₃₁,f²/ε is up to 1.2 GPa, with the normal along (x, y, z) = (0.90, 0.00, 0.43), where e₃₁,f is 0.39 C/m² in size and the film's relative permittivity is 14.6.", "In size, the largest longitudinal d is 3.2 pC/N, along c. The largest voltage coefficient g of a plate with electrodes on its faces, which is d over the free crystal's permittivity, both along its normal, is 15.5 mV m/N, along c. The largest shear coefficient of any cut is 4.0 pC/N in size, with the field along (x, y, z) = (−0.33, 0.44, 0.84), and the shear in a plane that contains the field. The hydrostatic coefficient, which is the polarisation that an equal pressure on all sides gives, is 1.0 pC/N in size. For a field along the polar axis, in whichever sense gives the larger result, the least of the three principal strain coefficients is −1.1 pC/N."]}, "run_times": {"this_property": ["r²SCAN DFPT Γ-point phonons, permittivity and Born charges with their ground state (10 atoms, 162 k-points, further k-points of its own for the field's response): 39 s on 16 vCPUs (Intel Xeon).", "r²SCAN single point with Berry-phase polarisation, 5 runs (10 atoms, 5×5×5 k-mesh): 10 to 17 s each on 4 vCPUs, summing to 63 s.", "Together these used 15 vCPU-minutes."]}}